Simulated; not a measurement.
{"material": "amorphous SiO₂/largely crystalline HfO₂ with an oxide layer of 75% Sn and 25% Ce", "family": "dipole layers between amorphous silica and largely crystalline hafnia", "design": {"dopant": "Sn", "codopant": "Ce", "share": 25}, "added_cations_1e14_per_cm2": {"Ce": 1.81, "Sn": 5.44}, "method": "Learned potentials made this structure. NEP89 quenched the two films, and PET-MAD relaxed them, and then, with every mass set to 25 u, melted the middle of the stack at 5000 K, held it at 3200 K for 4.5 ps, cooled it to 1400 K in 9 ps and then to 100 K, and relaxed it. r²SCAN at 500 eV (PAW, Γ point, dipole correction) then relaxed it for up to 12 steps, towards 0.12 eV/Å. Atoms tagged 0 stayed where the potentials put them, and those tagged 2 moved as one body. The undoped stacks' and crystalline oxides' values were calculated beforehand in the DFT code, with the same PAW files. A threshold shift is the vacuum step of a blank, which is the same stack with a layer of HfO₂, less this stack's.", "check_against_measurements": "This method missed its check: for six elements, differences between mean shifts were 0.32 V off, where 0.25 was allowed and predicting no change gives 0.44. That supports a large change's direction, and not its size. The other quantities are unchecked. No measured shift was compared for Ce. No measured shift was compared for Sn.", "limits": "There is no silicon channel, gate metal or fixed charge, and the layer was put at the interface by hand. The potentials have no explicit long-range electrostatics. PET-MAD's energies favour large dipoles more than r²SCAN's do, so it probably exaggerates differences between layers. The slab's free faces can set its gap. The melt's height is fixed by an assumed volume for each oxide, which the added thickness mostly repeats.", "note": "This is one small glass. Its step scatters from glass to glass by 0.6 to 1.2 V, depending on the layer, so only the mean of many is a prediction. A state's shares are as the DFT code divides it among the atoms, and another division would give other shares.", "zero_of_the_shifts": "The blank only adds HfO₂ to HfO₂, which should shift nothing, yet its vacuum step lies 0.26 ± 0.05 V from that of the stack with no layer, for an unknown cause. So the zero of these shifts is unsure by about that much, and those from the blank were mostly more negative than the measured ones. This layer's mean shift is negative from the blank and positive from the stack with no layer, so the calculation doesn't show which way it moves a threshold.", "threshold_shift_of_all_cells_V": {"mean": -0.17, "standard_error": 0.061, "cells": 120, "mean_from_the_stack_with_no_layer": 0.108}, "r2SCAN": {"vacuum_step_hafnia_less_silica_eV": -1.974, "slab_gap_eV": 1.086, "highest_filled_state_shares": {"O": 0.95, "Si": 0.02, "Hf": 0.0, "Sn": 0.01, "Ce": 0.02}, "lowest_empty_state_shares": {"O": 0.05, "Si": 0.0, "Hf": 0.0, "Sn": 0.0, "Ce": 0.95}, "threshold_shift_V": 0.975, "largest_force_left_eV_per_angstrom": 0.093, "dopants": {"Ce": {"effective_coordination_number": 4.89, "oxygen_bond_angstrom": 2.248, "share_of_its_oxygens_on_Si": 0.38, "share_of_its_oxygens_on_Hf": 0.38}, "Sn": {"effective_coordination_number": 4.7, "oxygen_bond_angstrom": 2.019, "share_of_its_oxygens_on_Si": 0.54, "share_of_its_oxygens_on_Hf": 0.42}}, "Si_O_Si_bridges": 38, "oxygens_on_one_Si": 20, "O_O_bonds": 0}, "structure_from_the_learned_potentials": {"cell_angstrom": [10.5, 10.5, 30.0], "elements": "O O Si Si Si Si O Si O O O Si O O O O O O O O Si Si Si Si O O O O O O O Si O O O O O O Si O Si O O O Si Si Si Si O O Si Si Si O O O Si O O O O O O Si Si Si O O O O O O Hf O O O Hf O Hf O O Hf Hf O Hf O O O O Hf O Hf Hf O O O O O O O O O O O O O O O O Hf O O Hf Hf O Hf O O O O Hf Hf Hf O Hf Hf Hf Hf O O O O O O Hf O O O O Hf Hf O O Hf Sn Sn O Sn Sn O Sn O Sn O O O O O Ce O O O Ce O O O O O", "tags": "010000111110011101010010010000100010011011011011111011111011000100110000112111222221222122211122112221212111111212222112121212211211222112112121111111111111111111111111", "positions_angstrom": [[1.488, 1.186, 7.289], [3.288, 3.987, 12.13], [5.208, 3.607, 6.633], [2.001, 6.512, 8.854], [0.108, 1.765, 7.983], [2.524, 10.424, 7.063], [8.827, 2.656, 11.301], [4.838, 4.472, 12.14], [0.13, 3.468, 18.786], [2.417, 9.345, 11.682], [5.911, 3.245, 12.445], [10.142, 4.735, 8.283], [2.964, 9.984, 8.582], [8.595, 7.795, 10.637], [4.52, 9.114, 10.179], [3.951, 1.09, 10.746], [0.076, 7.246, 5.489], [7.444, 9.646, 14.448], [6.92, 10.474, 6.501], [0.887, 3.608, 13.249], [5.449, 0.636, 6.835], [6.545, 5.991, 6.774], [9.401, 5.043, 15.819], [3.738, 6.014, 6.498], [5.057, 3.62, 8.249], [6.835, 3.741, 9.954], [7.717, 6.801, 6.018], [5.443, 2.107, 6.156], [2.614, 6.814, 5.665], [1.752, 9.341, 6.131], [2.391, 7.198, 10.223], [5.653, 4.68, 9.312], [9.348, 0.839, 7.474], [1.266, 7.563, 7.857], [7.202, 7.606, 12.841], [9.539, 5.99, 7.462], [3.376, 6.123, 8.083], [5.225, 9.585, 13.153], [8.22, 4.046, 10.677], [9.103, 8.836, 6.604], [3.38, 8.239, 10.983], [0.25, 1.858, 9.619], [10.342, 3.314, 7.503], [9.408, 10.463, 10.467], [2.61, 5.816, 17.65], [9.23, 7.217, 6.418], [2.464, 3.281, 13.32], [6.789, 9.206, 12.981], [4.905, 5.174, 10.65], [9.227, 4.547, 9.559], [9.891, 1.418, 10.954], [4.172, 0.146, 9.46], [0.284, 7.224, 14.057], [1.848, 6.899, 13.807], [8.079, 5.303, 11.74], [3.039, 9.591, 14.369], [8.42, 6.895, 12.0], [7.96, 9.428, 8.698], [0.021, 1.149, 12.424], [7.248, 9.837, 11.537], [6.523, 4.466, 6.207], [3.907, 4.44, 6.07], [3.986, 0.092, 6.315], [8.25, 9.363, 10.312], [1.427, 7.761, 6.241], [8.323, 10.082, 7.272], [10.237, 3.598, 15.774], [3.088, 3.907, 14.688], [5.176, 6.732, 6.307], [1.083, 5.178, 8.894], [6.45, 5.825, 8.425], [5.37, 0.556, 8.455], [7.313, 1.752, 20.362], [2.673, 1.732, 16.793], [7.422, 4.332, 22.689], [0.486, 0.933, 18.623], [5.501, 9.722, 19.155], [9.225, 5.679, 20.611], [7.423, 8.113, 24.067], [0.428, 6.866, 22.486], [3.923, 4.338, 22.698], [5.673, 5.448, 22.972], [3.921, 8.116, 24.073], [10.3, 6.229, 15.245], [5.673, 0.204, 22.98], [0.423, 4.337, 22.698], [9.172, 1.567, 24.46], [2.251, 3.002, 20.363], [2.172, 1.572, 24.468], [3.922, 2.868, 24.092], [5.673, 1.569, 24.458], [0.435, 6.911, 20.15], [7.268, 6.929, 20.317], [8.975, 2.95, 20.617], [2.173, 9.264, 24.504], [2.173, 4.016, 24.511], [5.683, 2.868, 20.181], [0.064, 8.753, 14.548], [9.169, 4.012, 24.509], [0.426, 9.591, 22.688], [3.915, 1.619, 22.505], [5.778, 8.255, 20.594], [2.171, 6.822, 24.451], [0.721, 8.846, 19.703], [7.421, 1.614, 22.503], [5.621, 0.407, 20.895], [8.022, 4.953, 14.962], [5.601, 5.746, 20.936], [3.975, 5.879, 18.68], [3.963, 3.12, 16.189], [3.328, 6.58, 16.401], [3.911, 6.867, 22.487], [9.389, 9.824, 19.079], [0.425, 8.114, 24.072], [5.675, 9.26, 24.5], [2.173, 0.21, 22.985], [7.423, 9.587, 22.681], [6.418, 7.959, 18.174], [5.93, 10.276, 16.975], [3.921, 9.591, 22.688], [2.228, 10.02, 18.915], [0.423, 2.867, 24.092], [3.928, 1.958, 20.467], [9.174, 6.817, 24.44], [0.453, 2.081, 20.41], [9.173, 5.448, 22.972], [2.172, 5.454, 22.976], [4.05, 6.947, 20.456], [7.792, 2.604, 18.246], [5.676, 4.014, 24.51], [1.75, 9.446, 17.123], [2.121, 0.492, 20.824], [5.671, 6.82, 24.438], [0.424, 1.619, 22.505], [7.423, 2.865, 24.088], [2.18, 6.165, 20.872], [9.338, 0.421, 20.786], [9.172, 9.257, 24.498], [8.872, 8.056, 19.782], [8.73, 4.282, 19.013], [9.174, 0.204, 22.981], [7.055, 5.534, 18.852], [7.421, 6.86, 22.484], [0.95, 2.612, 17.17], [7.11, 8.749, 16.255], [10.082, 2.314, 13.974], [7.409, 0.121, 19.106], [6.629, 3.761, 14.239], [1.378, 9.982, 15.313], [8.157, 2.256, 14.476], [3.598, 0.147, 12.567], [5.423, 4.431, 16.618], [5.648, 6.164, 17.434], [9.828, 6.948, 12.779], [5.684, 2.293, 15.361], [6.004, 7.209, 15.693], [9.162, 5.307, 17.369], [1.302, 6.389, 18.409], [7.393, 1.295, 16.562], [8.71, 9.713, 17.06], [3.639, 8.615, 19.32], [0.316, 1.181, 15.525], [3.869, 7.244, 14.21], [2.771, 1.685, 13.461], [2.407, 4.213, 17.302], [5.223, 5.313, 13.53], [4.004, 0.664, 18.886], [4.096, 7.347, 12.15]]}, "structure_after_r2SCAN": {"cell_angstrom": [10.5, 10.5, 30.0], "elements": "O O Si Si Si Si O Si O O O Si O O O O O O O O Si Si Si Si O O O O O O O Si O O O O O O Si O Si O O O Si Si Si Si O O Si Si Si O O O Si O O O O O O Si Si Si O O O O O O Hf O O O Hf O Hf O O Hf Hf O Hf O O O O Hf O Hf Hf O O O O O O O O O O O O O O O O Hf O O Hf Hf O Hf O O O O Hf Hf Hf O Hf Hf Hf Hf O O O O O O Hf O O O O Hf Hf O O Hf Sn Sn O Sn Sn O Sn O Sn O O O O O Ce O O O Ce O O O O O", "tags": "010000111110011101010010010000100010011011011011111011111011000100110000112111222221222122211122112221212111111212222112121212211211222112112121111111111111111111111111", "positions_angstrom": [[1.488, 1.186, 7.289], [3.102, 4.241, 11.974], [5.208, 3.607, 6.633], [2.001, 6.512, 8.854], [0.108, 1.765, 7.983], [2.524, 10.424, 7.063], [8.814, 2.7, 11.358], [4.665, 4.651, 12.066], [-0.128, 3.974, 18.505], [2.407, 9.393, 11.661], [5.674, 3.38, 12.395], [10.142, 4.735, 8.283], [2.964, 9.984, 8.582], [8.444, 7.807, 10.571], [4.523, 9.144, 10.168], [3.926, 1.145, 10.7], [0.076, 7.246, 5.489], [7.334, 9.829, 14.281], [6.92, 10.474, 6.501], [0.675, 3.813, 12.957], [5.449, 0.636, 6.835], [6.545, 5.991, 6.774], [9.19, 5.44, 15.557], [3.738, 6.014, 6.498], [5.057, 3.62, 8.249], [6.816, 3.733, 9.972], [7.717, 6.801, 6.018], [5.443, 2.107, 6.156], [2.614, 6.814, 5.665], [1.752, 9.341, 6.131], [2.349, 7.252, 10.203], [5.653, 4.68, 9.312], [9.348, 0.839, 7.474], [1.266, 7.563, 7.857], [7.092, 7.687, 12.783], [9.539, 5.99, 7.462], [3.376, 6.123, 8.083], [5.084, 9.631, 13.08], [8.198, 4.081, 10.671], [9.103, 8.836, 6.604], [3.352, 8.289, 10.934], [0.205, 1.846, 9.627], [10.342, 3.314, 7.503], [9.367, 10.449, 10.536], [2.343, 6.261, 17.453], [9.23, 7.217, 6.418], [2.251, 3.496, 13.115], [6.664, 9.285, 12.87], [4.879, 5.279, 10.575], [9.228, 4.542, 9.567], [9.861, 1.414, 10.963], [4.172, 0.146, 9.46], [0.167, 7.53, 13.876], [1.726, 7.211, 13.657], [7.996, 5.339, 11.721], [2.894, 9.939, 14.307], [8.296, 6.949, 11.946], [7.96, 9.428, 8.698], [-0.033, 1.209, 12.455], [7.11, 9.904, 11.431], [6.523, 4.466, 6.207], [3.907, 4.44, 6.07], [3.986, 0.092, 6.315], [8.181, 9.388, 10.292], [1.427, 7.761, 6.241], [8.323, 10.082, 7.272], [10.004, 3.99, 15.517], [2.774, 4.124, 14.523], [5.176, 6.732, 6.307], [1.083, 5.178, 8.894], [6.45, 5.825, 8.425], [5.37, 0.556, 8.455], [7.064, 2.32, 20.098], [2.428, 2.126, 16.713], [7.162, 4.949, 22.421], [0.204, 1.453, 18.371], [5.268, 10.248, 18.923], [8.983, 6.238, 20.346], [7.163, 8.73, 23.8], [0.167, 7.484, 22.219], [3.662, 4.955, 22.431], [5.413, 6.066, 22.705], [3.661, 8.733, 23.806], [10.163, 6.626, 15.124], [5.413, 0.822, 22.713], [0.163, 4.954, 22.431], [8.912, 2.184, 24.193], [2.01, 3.572, 20.067], [1.912, 2.189, 24.2], [3.662, 3.485, 23.824], [5.413, 2.186, 24.191], [0.182, 7.486, 19.898], [7.008, 7.486, 20.049], [8.738, 3.504, 20.382], [1.913, 9.881, 24.237], [1.912, 4.634, 24.244], [5.432, 3.439, 19.921], [-0.099, 9.089, 14.23], [8.909, 4.63, 24.242], [0.165, 10.208, 22.421], [3.655, 2.236, 22.238], [5.529, 8.839, 20.373], [1.911, 7.439, 24.184], [0.52, 9.409, 19.436], [7.161, 2.232, 22.235], [5.393, 0.984, 20.63], [7.872, 5.31, 14.622], [5.334, 6.347, 20.666], [3.684, 6.354, 18.509], [3.718, 3.488, 16.049], [3.116, 7.01, 16.228], [3.65, 7.484, 22.22], [9.194, 10.353, 18.863], [0.164, 8.731, 23.805], [5.415, 9.877, 24.232], [1.913, 0.827, 22.718], [7.163, 10.204, 22.414], [6.204, 8.399, 18.025], [5.708, 10.635, 16.726], [3.661, 10.208, 22.421], [2.01, 10.613, 18.584], [0.162, 3.484, 23.825], [3.686, 2.525, 20.196], [8.914, 7.434, 24.172], [0.221, 2.642, 20.152], [8.912, 6.065, 22.704], [1.912, 6.071, 22.709], [3.779, 7.539, 20.201], [7.547, 3.125, 18.027], [5.416, 4.631, 24.243], [1.412, 9.877, 16.89], [1.872, 1.073, 20.53], [5.411, 7.437, 24.171], [0.164, 2.236, 22.238], [7.162, 3.482, 23.821], [1.921, 6.753, 20.627], [9.061, 0.979, 20.533], [8.911, 9.875, 24.23], [8.653, 8.609, 19.573], [8.511, 4.819, 18.784], [8.914, 0.821, 22.714], [6.811, 6.004, 18.652], [7.161, 7.478, 22.217], [0.704, 3.072, 16.928], [6.929, 9.098, 16.109], [9.842, 2.606, 13.744], [7.168, 0.698, 18.801], [6.456, 4.047, 14.098], [1.133, 10.355, 15.047], [7.944, 2.548, 14.338], [3.485, 0.312, 12.502], [5.124, 4.829, 16.494], [5.372, 6.562, 17.289], [9.734, 7.074, 12.644], [5.499, 2.66, 15.312], [5.838, 7.542, 15.57], [8.816, 5.748, 17.068], [1.022, 6.862, 18.17], [7.189, 1.682, 16.454], [8.498, 10.148, 16.866], [3.399, 9.179, 19.018], [0.135, 1.577, 15.321], [3.741, 7.57, 14.078], [2.617, 1.916, 13.251], [2.161, 4.662, 17.084], [5.052, 5.478, 13.468], [3.821, 1.212, 18.632], [4.077, 7.355, 12.049]]}, "run_times": ["melt and quench of 2 cells with the learned potential PET-MAD, 64 runs (168 atoms): 2,030 to 7,468 s each on 4 vCPUs (AMD EPYC, Intel Xeon).", "r²SCAN relaxation, 128 runs (168 atoms): 374 to 7,427 s each on 16 vCPUs (AMD EPYC, Intel Xeon).", "HSE06 single point, 3 runs (168 atoms): 549 to 1,929 s each on 16 vCPUs (AMD EPYC, Intel Xeon)."]}